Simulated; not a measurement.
{"subject": "Diffusion of one W adatom on Ir(111) with a quarter monolayer of Cl", "series": ["Adatoms on Ir(111) with a quarter monolayer of Cl, in which the adatom changes", "W adatoms on Ir(111), with a quarter monolayer of an adsorbate, in which the adsorbate changes"], "substrate": "The cell has Ir₆₄Cl₄ and one adatom, in 10.83 × 10.83 Å at 60°, and is 23.7 Å high. It was cut from the fcc crystal (a = 3.830 Å in PBEsol), with close-packed rows along x, and its lowest 32 atoms are held. The added element's arrangement is a chosen model, p(2×2) and begun in the fcc hollows, and wasn't compared with others, such as mixed, clustered or misfitted ones. The clean slab was relaxed in each semilocal method, also from one random shake, which found nothing lower by over 0.02 eV. No other reconstruction was tried, whatever the real face does.", "method": {"PBEsol": "Plane-wave PAW in the DFT code, with a cutoff of 420 eV (the middle of a smooth one), 3 × 3 k-points centred on Γ, Gaussian smearing of 0.15 eV extrapolated to zero, and a dipole correction. Sites and saddles were run without spin, unless a test of each found a lower magnetic state. Each site and saddle is converged to 0.03 eV/Å on DFT's own forces, and each saddle's DFT curvature along its path is negative or nearly zero, unless a doubt says otherwise. Forces had an SCF tolerance of 1e-6 eV an atom, which is looser than the default. Each energy had the default, and the program's search for lower electronic states. In a magnetic slab that search keeps the order of the slab's moments.", "r²SCAN+rVV10": "Converged in the same way at its own lattice constant (+0.1%), with a cutoff of 570 eV. Its points began at PBEsol's, and it had no search of its own for other sites or paths.", "RPBE": "Converged in the same way at its own lattice constant (+1.5%), with a cutoff of 420 eV. Its points began at PBEsol's, and it had no search of its own for other sites or paths.", "search": "The learned potential PET-MAD-S v1.6.0 and then PET-OMAD-S v1.0.0, corrected to this case's 21 PBEsol points, proposed the structures. From 10 unlike places it found 5 sites and traced 11 paths between sites. Exchange with the surface's atoms isn't covered. Every energy here is DFT's, but which sites a saddle joins, and the stability of each point in other directions, rest on that corrected potential.", "left_out": "The energies have no zero-point or thermal part, and no spin–orbit coupling. The cell is neutral, and the surface has no defects but those named."}, "known_errors": ["No measurement on a strained, capped, alloyed or partly covered metal was compared. Against 87 measured barriers on flat faces, mostly of metals, r²SCAN+rVV10's median error is 26% (0.08 eV), more often too high than too low, which misses our mark of 20%. Between cases that share an adatom or a substrate and differ by over 0.1 eV, it has the right order in 169 of 186 pairs, with a mean error of 47% of the mean difference. The measurements have errors too, and those of different laboratories sometimes differ severalfold. On the 67 that all three have, the median errors are 25% in r²SCAN+rVV10, 26% in PBEsol and 19% in RPBE.", "Against 26 measured adsorption energies of metal atoms, nearly all on metals, r²SCAN+rVV10's median error is 26% (0.53 eV; always guessing the measured median gives 15%), and it binds too strongly in 21. That misses our mark of 10%.", "A harder search from other starts, begun on another potential, was made for 24 random cases of this sort. It changed none of 31 barriers by over 0.03 eV, and 2 more had a value in only one of the searches. Rearranged structures are only met by chance, and it met one over 0.1 eV below the usual search's lowest in 1 of those cases. In one its lowest site was 1.6 eV (20%) higher.", "In 15 random cases on flat metals, two more layers with a finer k-mesh and more vacuum changed barriers by a mean of 0.01 eV (2% of their mean size) and at most 0.03 eV, and adsorption energies by a mean of 0.04 eV (1% or less of their mean size) and at most 0.14 eV. In 1 case the larger cell gave no barrier. In one more the two cells' lowest sites were unlike structures, 2.8 eV apart.", "In 11 random cases on flat metals, a wider cell changed barriers by a mean of 0.01 eV (3% of their mean size) and at most 0.07 eV, and adsorption energies by a mean of 0.04 eV (1% of their mean size) and at most 0.11 eV. In one more the two cells' lowest sites were unlike structures, 1.1 eV apart."], "meanings": "An adsorption energy is from the clean slab and the free atom, and is negative where the atom binds. A barrier for hopping is the highest saddle on the lowest route that was found from the adatom's lowest site to a copy of it, less that site's energy. A structure counts as rearranged, and not as a site, if an atom of the slab has left its place, or if the adatom lies over 2 Å below where it would touch the slab from above (by covalent radii). The capping Cl isn't counted in that height, so a site may lie between the caps or under them. At a site the Cl may have moved to the next hollow, but not off the slab.", "doubts": ["Some of these results are doubtful; see the notes after them."], "energies_eV": {"adsorption energy": {"PBEsol": -6.834, "r²SCAN+rVV10": -6.236, "RPBE": -5.857}, "adsorption energy in the rearranged structure": {"PBEsol": -9.444}}, "not_found": ["PBEsol has no barrier for hopping in the easiest direction, as the paths that were tried lead down into a rearranged structure."], "agreement_between_methods": ["The adsorption energy spans 0.977 eV among these 3 methods, or 15% of their mean size.", "They agree on the sign of each energy that more than one of them gives."], "sites_and_saddles_in_PBEsol": {"lowest site": {"nearest_neighbours_A": "1 Ir at 2.33, 1 Ir at 2.34, 1 Ir at 2.37", "height_over_the_clean_slab's_outermost_atom_A": -0.16, "most_displaced_atom_of_the_slab": "Cl, by 1.68 Å, with its neighbours 1 Ir at 2.33 Å", "adatom's_Bader_charge_e": 0.85, "adatom's_Hirshfeld_moment_muB": 0.0, "change_in_the_work_function_eV": 0.01, "atoms_around_the_adatom_A": "W 0.00 0.00 0.00; Ir 1.45 0.72 -1.68; Ir -1.45 0.72 -1.68; Ir 0.00 -1.72 -1.63; Ir 0.00 3.04 -1.77; Ir 2.72 -1.65 -1.77; Ir -2.72 -1.65 -1.77; Cl 2.39 3.05 0.63; Cl -2.39 3.06 0.63; Ir 0.00 -0.09 -3.94"}, "rearranged structure": {"energy_over_the_lowest_site_eV": -2.61, "nearest_neighbours_A": "1 Cl at 2.25, 1 Cl at 2.26, 2 Ir at 2.36", "height_over_the_clean_slab's_outermost_atom_A": 0.06, "most_displaced_atom_of_the_slab": "Cl, by 3.21 Å, with its neighbours 1 W at 2.25 Å", "adatom's_Bader_charge_e": 1.48, "adatom's_Hirshfeld_moment_muB": 0.0, "change_in_the_work_function_eV": 0.23, "atoms_around_the_adatom_A": "W 0.00 0.00 0.00; Cl 1.50 -0.83 1.46; Cl -1.61 0.93 1.29; Ir 0.94 1.12 -1.84; Ir -0.49 -1.39 -1.85; Ir -1.85 1.08 -1.93; Ir 2.21 -1.29 -1.96; Ir -3.17 -1.29 -1.99; Ir -0.48 3.39 -1.99; Ir -0.48 0.28 -4.15"}}, "clean_surface": {"work_function_eV": {"PBEsol": 4.87, "r²SCAN+rVV10": 5.05, "RPBE": 4.98}, "largest_Hirshfeld_moment_of_an_atom_muB": {"PBEsol": 0.0, "r²SCAN+rVV10": 0.41, "RPBE": 0.0}}, "free_atom": {"moment_muB": {"PBEsol": 6.0, "r²SCAN+rVV10": 6.0, "RPBE": 6.0}, "note": "Each is that method's lowest state, while the real atom has 4 unpaired electrons (by ASE's table)."}, "notes_on_the_results": {"doubts": ["The search met a structure in which the atom has gone beneath the surface, or displaced or reacted with its atoms, and which is 2.61 eV lower in PBEsol. So any barriers are those of a metastable adatom, and the barrier to that structure, which wasn't calculated, may be lower.", "The clean slab is magnetic in r²SCAN+rVV10 (up to 0.41 μB on an atom), but not in PBEsol and RPBE. That magnetism may be an error of the functional, which its values then carry."]}, "run_times": ["r²SCAN+rVV10 relaxation of a bulk metal in the DFT code (1 atoms): 12 s on 8 vCPUs (AMD EPYC).", "r²SCAN+rVV10 relaxation of a clean slab (68 atoms): 1,620 s on 16 vCPUs (AMD EPYC).", "PBEsol relaxation of a bulk metal in the DFT code (1 atoms): 8 s on 8 vCPUs (AMD EPYC).", "PBEsol relaxation of a clean slab, 2 runs (68 atoms): 102 to 340 s each on 16 vCPUs (Intel Xeon).", "search for sites and paths on the learned potential PET-MAD-S v1.6.0 (69 atoms): 195 s on 8 vCPUs (Intel Xeon).", "PBEsol single points that steer the search in the DFT code, 3 runs (69 atoms): 10 to 15 s each on one H100.", "search for sites and paths on the learned potential PET-OMAD-S v1.0.0, corrected to the DFT points so far, 2 runs (69 atoms): 210 to 4,734 s each on 8 vCPUs (Intel Xeon).", "PBEsol points that settle a minimum, and its search for lower states, in the DFT code, 2 runs (69 atoms): 30 s each on one H100.", "PBEsol points that settle a saddle, and its search for lower states, in the DFT code (69 atoms): 45 s on one H100.", "search for sites and paths on the learned potential PET-OMAD-S v1.0.0, corrected to the DFT points so far (69 atoms): 252 s on 16 vCPUs (Intel Xeon).", "PBEsol single point of a clean slab, with the search for lower states, in the DFT code (68 atoms): 247 s on 16 vCPUs (AMD EPYC).", "PBEsol states of a free atom in the DFT code (1 atoms): 13 s on 8 vCPUs (AMD EPYC).", "r²SCAN+rVV10 single point of a clean slab, with the search for lower states, in the DFT code (68 atoms): 1,183 s on 16 vCPUs (AMD EPYC).", "r²SCAN+rVV10 states of a free atom in the DFT code (1 atoms): 43 s on 8 vCPUs (AMD EPYC).", "r²SCAN+rVV10 points that settle a minimum, and its search for lower states, in the DFT code (69 atoms): 75 s on one H100.", "RPBE relaxation of a bulk metal in the DFT code (1 atoms): 9 s on 8 vCPUs (AMD EPYC).", "RPBE relaxation of a clean slab, 2 runs (68 atoms): 87 to 258 s each on 16 vCPUs (AMD EPYC, Intel Xeon).", "RPBE single point of a clean slab, with the search for lower states, in the DFT code (68 atoms): 279 s on 16 vCPUs (AMD EPYC).", "RPBE states of a free atom in the DFT code (1 atoms): 13 s on 8 vCPUs (AMD EPYC).", "RPBE points that settle a minimum, and its search for lower states, in the DFT code (69 atoms): 46 s on one H100."]}